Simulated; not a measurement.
{"formula": "Sr3Mg2Cu2As4", "space_group": "P-3m1", "property": "point defect", "of": {"defect": "Sr vacancy", "site": ["Sr", "2c", 0, 0, 0.265]}, "method": {"name": "HSE06 supercell at one k-point, with the atoms held where r²SCAN left them after a search in PBEsol, and corrected for its size", "program": "VASP 6.6.1, with our DFT code for the band gap and the permittivities, and pydefect 0.10.1 for the correction"}, "notes": ["At a charge of 0 or above, the vacancy's holes can bond the anions around it in many ways. So further starting structures brought those anions together, or moved one towards the empty site. The most promising new structures, if any, were also relaxed in r²SCAN, and count where it finds them clearly lower. A still lower one isn't ruled out."], "caution": "Some of these results are doubtful; see the notes after them.", "structure": {"cell": {"a": 4.317, "c": 15.979}, "sites": [["Sr", "1a", 0, 0, 0], ["Sr", "2c", 0, 0, 0.265], ["Mg", "2d", "1/3", "2/3", 0.4405], ["Cu", "2d", "1/3", "2/3", 0.867], ["As", "2d", "1/3", "2/3", 0.1325], ["As", "2d", "1/3", "2/3", 0.6113]], "relaxed_in": "r²SCAN", "starting_structure": "a calculated one from the Alexandria database"}, "values": {"host_band_gap_eV": 1.0, "further_charges_may_be_stable": true}, "ground_state": {"method": "r²SCAN", "program": "our DFT code", "energy_above_hull_meV_per_atom": 7, "magnetic_order": "none"}, "notes_on_the_results": {"notes": ["Charges from +2 to −2 were calculated, in a supercell of 77 atoms whose images lie 11.4 Å apart. There, at one mean-value k-point, away from Γ, VASP relaxed 19 defect structures with PBEsol, and then, with r²SCAN, the best at each charge that the defect held. A relaxation stops, often at its first step in the second functional, once it is predicted to gain under 4 meV more in the first or 8 meV in the second, and that gain is counted. One that runs out of steps may have up to 50 meV left. The size correction (after Kumagai and Oba) uses a static permittivity of 15.8 to 16.1 by axis. Of two sites it is on the one that is lowest at a charge of −2, by 0.11 eV in PBEsol. Its other charges were started only there, and on another site its levels may differ.", "VASP then ran HSE06 on two of the defect's structures and on the perfect cell, with the atoms held. Those are the states that were stable in r²SCAN or might become so, and the hybrid hasn't tested any other charge. The valence-band top is the perfect cell's highest level, moved by r²SCAN's step from its k-point to the true top, and the gap of 1.0 eV is HSE06's by our DFT code.", "A carrier is widely spread in the hybrid. In so small a cell its exchange with itself and the size correction then make its level too deep, so that isn't settled. In our tests such acceptors came out 0.15 to 0.35 eV deeper than measured.", "As the Fermi level rises through the gap, the defect's charge goes from 0 to −1, then −2. (0/−1) isn't settled: at a charge of 0, a further hole may well be held like the one before it, but this method can't show by how much. (−1/−2) isn't settled, and came out 0.10 eV above the valence-band top and 0.89 eV below the conduction-band bottom. It isn't known whether the defect can turn positive.", "Counting from the valence-band top, the study from r²SCAN's energies, in the same gap, has (0/−1) shallow, about 0.016 eV from the valence-band top by a hydrogen-like model; (−1/−2) shallow, about 0.063 eV from the valence-band top by a hydrogen-like model.", "At a charge of −2, its 6 nearest As (at first 3.18 to 3.27 Å away) move about 0.05 Å outwards, its 3 nearest Cu (at first 3.27 Å away) move about 0.05 Å inwards, and its 3 nearest Mg (at first 3.75 Å away) move about 0.1 Å inwards. At a charge of −1, with one unpaired electron, its 6 nearest As (at first 3.18 to 3.27 Å away) move about 0.05 Å outwards, its 3 nearest Cu (at first 3.27 Å away) move about 0.05 Å inwards, and its 3 nearest Mg (at first 3.75 Å away) move about 0.1 Å inwards.", "At a charge of −1 a carrier has a wide orbital, which in so small a cell gains up to 0.07 eV too much by exchange with itself, so it may be bound that much less.", "The remaining notes are on the crystal's structure and ground state.", "At its size, the gap in r²SCAN is typically 20 to 40% too narrow, by our tests, and can be under half the real one."], "on_the_method": {"known_error": "This sort of defect wasn't checked systematically, but donors' levels deeper than 0.1 eV were 0.3 eV from measured ones on average, and anion vacancies' 0.5 eV."}}, "run_times": {"this_property": ["Our DFT code, r²SCAN single point (11 atoms, 54 k-points): 9 s on 4 vCPUs (AMD EPYC).", "Our DFT code, HSE06 single point with band energies, 2 runs (11 atoms, 98 k-points, bands at 1 k-point): 71 to 73 s each on 16 vCPUs (AMD EPYC).", "Our DFT code, r²SCAN single point with band energies (11 atoms, 98 k-points, bands at 4 k-points): 9 s on 4 vCPUs (AMD EPYC).", "Our DFT code, r²SCAN DFPT Γ-point phonons, permittivity and Born charges with their ground state (11 atoms, 98 k-points, 242-point k-mesh for the density and further k-points of its own for the field's response): 2.4 min on 16 vCPUs (AMD EPYC).", "pydefect, finite-size charge corrections, 18 runs: 2 to 3 s each on 4 vCPUs (AMD EPYC), summing to 46 s.", "Its runs, timed or not, include those on the perfect crystal, and the semilocal search for the defect's structures."]}}